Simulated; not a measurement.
{"formula": "BaCa2F7", "space_group": "C2/m", "property": "orbital make-up of the electronic states", "method": {"name": "r²SCAN, with Löwdin's projections of the states", "program": "our DFT code", "known_error": "In our tests on 61 crystals, our DFT code and VASP agreed within 0.05 eV on a centre and 1 point on a share nine times in ten, but another choice of orbitals often changes a share by 10 to 60% of itself, and typically moves a centre by 0.1 eV, or by 0.3 for an early metal's d and 0.7 for a metal's p."}, "notes": ["Our DFT code projects the states on free atoms' orbitals, made orthogonal by Löwdin's method, and our own script averages over energy, so counts and shares are approximate.", "A shell's centre is the mean energy of the middle 80% of its filled states, over all its element's atoms, and its marks are the means around their 10% and 90% points. Its count includes its share of the bonds, so a formally empty shell has one too.", "What a shell has below the lowest energy that is counted, as in the 2s bands of N, O and F, is left out, so its count can be short.", "Energies are from the valence-band top, and states are counted down to −12 eV, or −17 for Ba 5p. A shell may have gaps between its marks, so its centre is a mean and needn't be a level. Weight in a distant band can pull a mark far out, and the centre too.", "The shares of the highest filled and the lowest empty state are means over any states that are degenerate with them. Those within 0.3 eV can differ, since a flatter band nearby can outweigh that state.", "The rest of the states lies in shells that aren't named, such as most elements' outer s, or in no orbital, as between the atoms. Most metals' empty p shells aren't projected on, so their neighbours' counts and shares take in part of that weight.", "The empty d shells of Ba and Ca are projected on for the shares, and not for the counts.", "The d shells of Ba and Ca are wide enough to take in part of the neighbours' states, so their weight in the filled states can be too high.", "These states are calculated without spin–orbit coupling, which would split Ba 5p.", "The remaining notes are on the crystal's structure and ground state.", "Where the moments lie on non-metals, the gap in r²SCAN can be far narrower than a hybrid functional's.", "r²SCAN can choose the wrong magnetic order, or give one to a crystal that really has none."], "structure": {"cell": {"a": 18.167, "b": 4.026, "c": 3.948, "beta": 99.65}, "sites": [["Ba", "2a", 0, 0, 0], ["Ca", "4i", 0.3252, 0, 0.3082], ["F", "2d", 0, 0.5, 0.5], ["F", "4i", 0.1099, 0, 0.6461], ["F", "4i", 0.2571, 0, 0.7551], ["F", "4i", 0.4046, 0, 0.8411]], "relaxed_in": "r²SCAN", "starting_structure": "a calculated one from the Alexandria database"}, "values": {"filled_shells": {"Ba 5p": {"electrons_per_atom": 5.9, "centre_eV": -8.24, "lower_mark_eV": -8.5, "upper_mark_eV": -6.2}, "F 2p": {"electrons_per_atom": 5.7, "centre_eV": -1.32, "lower_mark_eV": -2.5, "upper_mark_eV": -0.3}}, "shares_within_0.3_eV_of_the_valence_band_top_percent": {"F 2p": 96, "Ca 3d": 1, "the rest": 3}, "shares_within_0.3_eV_of_the_conduction_band_bottom_percent": {"F 2p": 98, "Ca 3d": 1, "the rest": 1}, "shares_of_the_highest_filled_state_percent": {"F 2p": 96, "the rest": 4}, "shares_of_the_lowest_empty_state_percent": {"F 2p": 98, "Ca 3d": 1, "the rest": 1}, "other_spins_edge_below_the_valence_band_top_eV": 0.19, "other_spins_edge_above_the_conduction_band_bottom_eV": 7.81, "top_and_bottom_have_opposite_spins": false}, "ground_state": {"method": "r²SCAN", "program": "our DFT code", "energy_above_hull_meV_per_atom": 52, "magnetic_order": "ferromagnetic"}, "notes_on_the_results": {"notes": ["The highest energy at which Ba 5p holds most of the states is −7.88 eV, and the next band begins 3.80 eV above that.", "The remaining notes are on the crystal's structure and ground state.", "The crystal's relaxation began in space group I4/mmm with 10 atoms in the primitive cell, and didn't keep that symmetry."]}, "run_times": {"this_property": ["Our DFT code, r²SCAN single point with density of states, 2 runs (20 atoms, 256 k-points, 1,372-point k-mesh for the density of states, spin-polarised): 2.4 to 2.5 min each on 16 vCPUs (AMD EPYC).", "Of these, the runs added for the analysis of the shells (methods run: r²SCAN) used 39 vCPU-minutes.", "Of these, the runs added for the analysis of the band edges (methods run: r²SCAN) used 38 vCPU-minutes.", "A calculation may also rest on runs that weren't added for it."]}}